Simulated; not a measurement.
{"formula": "UNpGa", "space_group": "P-1", "property": "electric field gradients and quadrupole couplings", "method": {"name": "r²SCAN", "program": "dft", "known_error": "In our tests on 74 crystals, none a known magnet or with a U, 83 quadrupole couplings lay typically 10% from the measured ones, but small ones can be far off, and in four salts with nearly degenerate d orbitals Fe's Mössbauer splittings were mostly 1.6 to 3 times too large."}, "notes": ["The gradients are for atoms at rest. Vzz is the tensor's principal value of largest size. A coupling is the size of eQVzz/h, for the isotope's tabulated quadrupole moment Q (Stone, IAEA, INDC(NDS)-0833, 2021).", "Spin–orbit coupling is left out, which can move the gradients at and beside U and Np. In our tests it moved some heavy elements' by next to nothing, and Bi's in Bi₂Se₃ by over half.", "The gradients are those of the magnetic state, whose order, uneven filling of the orbitals or slight distortion can give a site a gradient or an asymmetry that the structure's symmetry forbids. Where it makes a site's atoms differ, the largest is given. An NQR line leaves out the hyperfine field of that order, which would split it.", "The remaining notes are on the crystal's structure and ground state.", "A partly filled 5f shell has several states in r²SCAN, and a calculation can end in one that is up to 0.1 eV per atom above the lowest, with another gap and another ranking of the magnetic orders. In our tests, r²SCAN's volumes for metals with moments on uranium, plutonium or americium ran from 6% too small to 15% too large. An order of the 5f electrons can distort a crystal far more here than it really does: in our tests it strained a cubic one by 3.5%.", "The ground state's moments on neptunium are the spins alone, without the orbital moments that spin–orbit coupling brings. The real moments on neptunium, and their order, may be quite different, and in many such metals they vanish.", "DFT can miss strong correlation in the 5f bands of uranium and neptunium, so the real states at the Fermi level may be quite different.", "r²SCAN can give a metal moments that are too large, or that the real one lacks, and can choose the wrong order."], "structure": {"cell": {"a": 3.708, "b": 4.875, "c": 6.851, "alpha": 86.72, "beta": 74.41, "gamma": 88.99}, "sites": [["U", "2i", 0.1046, 0.2253, 0.2957], ["Np", "2i", 0.2676, 0.7529, 0.963], ["Ga", "2i", 0.4149, 0.2763, 0.6689]], "relaxed_in": "r²SCAN", "starting_structure": "a guess, made by putting other elements into another crystal's structure, and relaxing or resizing it with learned potentials"}, "values": {"sites": {"U": {"Vzz_1e21_V_per_m2": null}, "Np": {"Vzz_1e21_V_per_m2": null}, "Ga": {"Vzz_1e21_V_per_m2": 2.39, "asymmetry": 0.23, "Vzz_axis": "towards a neighbouring Np", "isotope": "69Ga", "quadrupole_coupling_size_MHz": 9.87, "highest_NQR_line_MHz": 4.98}}}, "ground_state": {"method": "r²SCAN", "program": "dft", "energy_above_hull_meV_per_atom": 89, "magnetic_order": "antiferromagnetic"}, "notes_on_the_results": {"notes": ["In 10²¹ V/m², Vzz comes out as −28.3 (asymmetry 0.61) at U and +17.4 (asymmetry 0.66) at Np. That isn't given as a value, since the f shell may be partly filled, and this calculation can't be relied on for which of its orbitals are filled.", "By Löwdin's projections, Ga's p orbital along the axis of Vzz holds 0.60 electrons, and the two across it 0.66 each on average. These counts move charge from anions to cations, so they compare only between sites with like neighbours, and to about 0.03 electron. In our tests an imbalance of under 0.2 electron followed the gradient poorly.", "The remaining notes are on the crystal's structure and ground state.", "The crystal's relaxation began in space group Cmcm with 6 atoms in the primitive cell, and didn't keep that symmetry."]}, "run_times": {"this_property": ["r²SCAN single point with electric field gradients, 2 runs (12 atoms, spin-polarised): 3.2 min (384 k-points) and 20 min (864 k-points) on 32 vCPUs.", "r²SCAN single point (12 atoms, 480 k-points, spin-polarised): 8.9 min on 16 vCPUs (Intel Xeon).", "Together these used 15 vCPU-hours."]}}